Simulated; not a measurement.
{"formula": "Pd2ZrGa", "space_group": "Fm-3m", "property": "surface energy and work function", "of": {"face": "(1 0 0)", "terminations": ["half a plane of ZrGa, with 2 Pd at 1.60 Å beneath it as cut", "half a plane of ZrGa, with 2 Pd at 1.60 Å beneath it as cut"]}, "method": {"name": "r²SCAN on a slab", "program": "dft", "known_error": "In our r²SCAN tests, work functions were 0.2 eV too low on average and up to 0.7 (37 faces of 16 crystals), and five elements' mean surface energies within 21% of measurement; compounds' are untested."}, "notes": ["The surface stress is rough: in our test on one face of a metal, it went from 0.8 to 1.9 N/m with the mesh and the thickness.", "The cut leaves half of one plane on each side, and a face that ends in a whole plane can have very different values.", "The cut breaks 19.5 Pd–Ga (2.78 Å), 19.5 Pd–Zr (2.78 Å), 19.5 Zr–Ga (3.21 Å) and 9.7 Pd–Pd (3.21 Å) bonds per nm², for the two new faces together.", "The slab's two sides end in the same planes, but their atoms may lie differently, so its energy and stress are their means, and any pair of numbers has one for each.", "The slab is bare and stoichiometric. A learned potential (PET-OMat) chose its cut and starting positions, from which r²SCAN relaxed it, with its middle held. A reconstruction may have been missed, and no other thickness was tried."], "caution": "Some of these results are doubtful; see the notes after them.", "values": {"mean_surface_energy_J_per_m2": 1.8, "work_function_eV": [4.06, 4.07], "mean_tensile_surface_stress_averaged_over_directions_N_per_m": 2.7, "outer_atoms_move_out_from_slab_middle_A": [{"Zr": -0.5, "Ga": -0.09}, {"Zr": -0.51, "Ga": -0.09}]}, "structure": {"cell": {"a": 6.411}, "sites": [["Pd", "8c", 0.25, 0.25, 0.25], ["Zr", "4a", 0, 0, 0], ["Ga", "4b", 0.5, 0.5, 0.5]], "relaxed_in": "r²SCAN", "starting_structure": "a calculated one from the Materials Cloud three-dimensional crystals database, as copied in the data set Massive Atomic Diversity", "slab": {"atoms": 40, "thickness_A": 16.0, "surface_cell": {"a": 4.53, "b": 9.07, "gamma": 90.0}}}, "ground_state": {"method": "r²SCAN", "program": "dft", "energy_above_hull_meV_per_atom": 52, "magnetic_order": "none"}, "notes_on_the_results": {"notes": ["Relaxing moves Pd atoms by up to 1.1 Å, so the values are of a face that has rearranged, and may no longer end as it was cut.", "Another cut of this face gives 1.76 J/m², as the mean of its two sides.", "Another cut of this face gives 1.76 J/m².", "The remaining notes are on the crystal's structure and ground state.", "Another structure of this formula, one from Alexandria in space group P6_3/mmc, lies 37 meV per atom below the crystal."]}, "run_times": {"this_property": ["The learned potential PET-OMat, first guess at the structure, which DFT may not use (4 atoms): 6 s on 4 vCPUs (Intel Xeon).", "The learned potential PET-OMat, screening and relaxations of candidate slabs, 3 runs (at most 112 atoms): from 30 s (1 face) to 86 s (8 faces) on 16 vCPUs, summing to 2.6 min.", "r²SCAN relaxation in a fixed cell, 6 runs (cell with vacuum): from 15 s (20 atoms, 64 k-points, 4 steps) to 2.1 min (40 atoms, 32 k-points, 6 steps) on 16 vCPUs (AMD EPYC), summing to 5.8 min.", "r²SCAN single point, 5 runs (cell with vacuum): from 21 s (20 atoms, 144 k-points) to 1.9 min (40 atoms, 72 k-points) on 16 vCPUs (AMD EPYC), summing to 5.2 min.", "r²SCAN single point, 6 runs: from 32 s (4 atoms, 3,024 k-points) to 1.9 min (8 atoms, 1,512 k-points) on 4 vCPUs (AMD EPYC), summing to 6.4 min.", "Together these used 4.0 vCPU-hours.", "These runs were for 6 cuts of its faces together."]}}